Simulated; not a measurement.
{"material": "amorphous Ni₅₆Ta₂₈P₁₆", "nominal_atomic_percent": {"Ni": 56.0, "P": 16.0, "Ta": 28.0}, "how_its_cells_were_made": "The learned potential PET-MAD-S 1.6 cooled 6 melts of about 100 atoms (starting temperature 2100 to 2600 K) at 23 to 29 K/ps, with its pressure corrected to DFT's, to 45% of their starting temperature, and then to 300 K in a few ps. VASP, in r²SCAN at one k-point, without spin, then relaxed each glass's atoms and volume at 0 K. So fast a quench leaves more disorder than a real glass has, and the composition may really crystallise or unmix.", "cell": "Number 5 of 6. One cell's values scatter about the glass's.", "atoms_in_the_cell": {"Ni": 56, "P": 16, "Ta": 28}, "structure": {"method": "A learned potential's quench, relaxed in r²SCAN by VASP.", "cubic_cell_side_angstrom": 10.85, "positions_angstrom": {"Ni": [[8.16, 6.18, 1.02], [10.43, 0.49, 4.12], [2.6, 6.39, 5.67], [9.18, 10.5, 2.12], [10.05, 2.31, 5.63], [3.17, 7.16, 7.91], [6.7, 6.02, 9.82], [4.34, 8.46, 5.39], [4.05, 3.07, 8.32], [3.48, 6.09, 2.01], [7.27, 0.96, 7.76], [7.0, 10.83, 1.28], [0.56, 7.15, 4.89], [4.0, 10.1, 3.43], [1.55, 3.2, 1.62], [0.99, 4.3, 5.55], [0.85, 2.55, 7.46], [10.4, 4.98, 9.22], [3.65, 0.13, 5.67], [3.25, 4.19, 4.86], [1.06, 6.94, 9.15], [1.76, 10.34, 4.01], [6.01, 9.94, 6.42], [9.12, 7.56, 4.6], [7.67, 2.83, 5.79], [5.33, 7.88, 2.63], [2.93, 2.42, 6.36], [8.51, 4.26, 2.41], [5.38, 3.83, 10.31], [8.35, 5.28, 7.93], [8.33, 0.37, 5.68], [2.59, 3.12, 10.19], [1.18, 0.52, 6.14], [2.5, 0.61, 10.78], [4.33, 2.5, 1.37], [10.39, 5.11, 0.82], [6.66, 7.78, 4.92], [6.73, 5.15, 5.91], [4.37, 5.16, 6.88], [6.06, 1.17, 4.98], [5.2, 3.2, 5.99], [6.78, 2.88, 1.37], [10.36, 9.48, 5.87], [2.11, 9.58, 1.48], [8.77, 1.53, 0.69], [9.07, 2.93, 7.79], [4.75, 7.9, 9.7], [10.65, 9.19, 0.44], [7.3, 6.11, 3.44], [6.55, 1.62, 10.14], [2.81, 0.97, 2.29], [10.58, 3.19, 3.47], [3.12, 6.17, 10.32], [10.78, 9.08, 8.63], [6.46, 8.51, 0.46], [4.15, 2.13, 3.95]], "P": [[8.55, 1.67, 9.4], [3.79, 7.89, 0.88], [9.77, 6.34, 2.73], [4.34, 1.67, 10.11], [4.67, 5.47, 9.01], [5.1, 1.25, 7.02], [8.1, 6.77, 6.35], [10.46, 4.38, 7.15], [8.84, 9.73, 4.22], [1.37, 4.89, 10.49], [10.09, 3.01, 1.41], [5.75, 1.28, 2.66], [7.04, 8.2, 9.28], [3.47, 4.01, 2.69], [0.54, 10.82, 9.94], [3.99, 9.22, 7.59]], "Ta": [[6.27, 3.66, 3.76], [6.53, 3.56, 8.03], [8.24, 4.04, 10.43], [1.24, 5.35, 3.34], [4.8, 6.03, 4.39], [8.55, 10.11, 10.17], [5.57, 10.35, 9.1], [2.75, 7.98, 3.46], [5.8, 7.27, 7.31], [2.33, 8.96, 9.8], [1.87, 8.92, 6.32], [8.24, 9.05, 7.3], [8.19, 8.31, 2.09], [6.43, 9.93, 3.78], [1.17, 7.09, 1.04], [0.09, 8.8, 3.07], [9.31, 7.2, 9.89], [9.14, 4.75, 4.93], [0.14, 2.43, 9.95], [0.45, 0.75, 1.67], [2.78, 0.64, 8.18], [5.85, 5.36, 1.42], [1.67, 2.07, 4.26], [10.48, 6.92, 7.15], [2.1, 4.8, 7.96], [4.62, 10.29, 1.02], [8.3, 1.76, 3.35], [10.09, 0.52, 7.69]]}}, "density": {"method": "The volume that VASP's r²SCAN gave after the learned potential's quench.", "known_error": "Against 31 measured amorphous metals it was 3% high on average, and its root-mean-square error in a change was 9%.", "g_per_cm3": 11.5}, "resistivity": {"method": "Calculated by the Kubo–Greenwood formula, in r²SCAN without spin, by our plane-wave PAW DFT code, at 500 eV on a shifted 3×3×3 mesh. The formula's delta function is broadened to a half-width of 0.1 eV at 1/e of its height. The conductivity is averaged over the axes. The structure is VASP's relaxed one, with no thermal motion, so the temperature enters only by the Fermi function. Spin–orbit coupling, localisation beyond the cell, and a real sample's impurities, voids and surfaces are left out.", "known_error": "It narrowly missed our bar on 93 measured amorphous metals with under 40% of Mn, Fe and Co. It was about 10% low on average, and the root-mean-square error of the logarithm was 26% (32% among films), against 53% for one constant. By a split made afterwards, the 71 that are based on transition metals give 21% against 28%, with 83% of clearly different pairs in the right order, where our bar is 85%. All ten that measure over 300 µΩ cm came out at 0.4 to 0.7 of that. Only one of the 93 held nitrogen, and none was a boride or phosphide of an early transition metal.", "at_300_k_microohm_cm": 189.0, "at_other_broadenings_microohm_cm": {"0.05 eV": 196.0, "0.2 eV": 183.0, "0.4 eV": 180.0}, "notes_on_the_results": {"cautions": ["Among the checked alloys that were calculated at 100 to 200 µΩ cm, one constant did as well as this method (22%), so a small difference from another such alloy may not be real."]}}, "density_of_states": {"method": "Our sums over the same levels, in r²SCAN without spin, by our plane-wave PAW DFT code, each broadened by exp(−x²/s²) with s = 0.15 eV, and counting both spins.", "known_error": "It wasn't checked against measurements. A measured Sommerfeld coefficient is larger than the bare one, by the electrons' coupling to vibrations and spins.", "at_the_fermi_level_per_ev_and_atom": 0.67}, "run_times": ["r²SCAN ground state and Kubo–Greenwood sums in our DFT code (100 atoms): 231 s on 16 vCPUs (AMD EPYC)."]}